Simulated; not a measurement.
{"formula": "BiAs3S6", "space_group": "P2_1/m", "property": "electric field gradients and quadrupole couplings", "method": {"name": "r²SCAN+rVV10", "program": "dft", "known_error": "In our tests on 74 crystals, 83 quadrupole couplings of various elements lay typically 10% from the measured ones, and within 25% four times in five, though small ones can be far off."}, "notes": ["The gradients are for atoms at rest. Vzz is the tensor's principal value of largest size. A coupling is the size of eQVzz/h, for the isotope's tabulated quadrupole moment Q (Stone, IAEA, INDC(NDS)-0833, 2021, and for Bi arXiv:2503.19488). A site's number counts its element's sites in the structure's order. The gradients are calculated with harder PAW data than usual, which can change the gradients at elements other than Bi by about a tenth.", "Spin–orbit coupling is left out, which can move the gradients at and beside Bi. In our tests it moved some heavy elements' by next to nothing, and Bi's in Bi₂Se₃ by over half."], "caution": "Some of these results are doubtful; see the notes after them.", "values": {"sites": {"Bi": {"Vzz_1e21_V_per_m2": 16.2, "asymmetry": 0.6, "Vzz_axis": "towards a neighbouring S", "isotope": "209Bi", "quadrupole_coupling_size_MHz": 166, "highest_NQR_line_MHz": 26.8}, "As1": {"Vzz_1e21_V_per_m2": -2.22, "asymmetry": 0.54, "isotope": "75As", "quadrupole_coupling_size_MHz": 16.7, "highest_NQR_line_MHz": 8.74}, "As2": {"Vzz_1e21_V_per_m2": -14.7, "asymmetry": 0.04, "isotope": "75As", "quadrupole_coupling_size_MHz": 110, "highest_NQR_line_MHz": 55.1}, "As3": {"Vzz_1e21_V_per_m2": -15.0, "asymmetry": 0.01, "isotope": "75As", "quadrupole_coupling_size_MHz": 112, "highest_NQR_line_MHz": 56.2}, "S1": {"Vzz_1e21_V_per_m2": 10.6, "asymmetry": 0.9, "isotope": "33S", "quadrupole_coupling_size_MHz": 17.8, "highest_NQR_line_MHz": 10.0}, "S2": {"Vzz_1e21_V_per_m2": -9.06, "asymmetry": 0.8, "isotope": "33S", "quadrupole_coupling_size_MHz": 15.2, "highest_NQR_line_MHz": 8.36}, "S3": {"Vzz_1e21_V_per_m2": -2.32, "asymmetry": 0.89, "isotope": "33S", "quadrupole_coupling_size_MHz": 3.89, "highest_NQR_line_MHz": 2.19}, "S4": {"Vzz_1e21_V_per_m2": 11.0, "asymmetry": 0.75, "isotope": "33S", "quadrupole_coupling_size_MHz": 18.4, "highest_NQR_line_MHz": 10.0}, "S5": {"Vzz_1e21_V_per_m2": 10.2, "asymmetry": 0.37, "isotope": "33S", "quadrupole_coupling_size_MHz": 17.2, "highest_NQR_line_MHz": 8.79}, "S6": {"Vzz_1e21_V_per_m2": -8.18, "asymmetry": 0.46, "isotope": "33S", "quadrupole_coupling_size_MHz": 13.7, "highest_NQR_line_MHz": 7.1}}}, "structure": {"cell": {"a": 11.305, "b": 3.684, "c": 11.521, "beta": 108.84}, "sites": [["Bi", "2e", 0.1751, 0.25, 0.0098], ["As", "2e", 0.3634, 0.25, 0.4468], ["As", "2e", 0.6052, 0.25, 0.1347], ["As", "2e", 0.9177, 0.25, 0.6611], ["S", "2e", 0.1402, 0.25, 0.4805], ["S", "2e", 0.2471, 0.25, 0.8016], ["S", "2e", 0.5612, 0.25, 0.4012], ["S", "2e", 0.603, 0.25, 0.9392], ["S", "2e", 0.7458, 0.25, 0.7227], ["S", "2e", 0.9775, 0.25, 0.1246]], "relaxed_in": "r²SCAN+rVV10", "starting_structure": "a calculated one from the Alexandria database"}, "ground_state": {"method": "r²SCAN+rVV10", "program": "dft", "energy_above_hull_meV_per_atom": 59, "magnetic_order": "none"}, "notes_on_the_results": {"notes": ["By Löwdin's projections, Bi's p orbital along the axis of Vzz holds 0.72 electrons, and the two across it 0.74 each on average. These counts move charge from anions to cations, so they compare only between sites with like neighbours, and to about 0.03 electron. In our tests an imbalance of under 0.2 electron followed the gradient poorly.", "Where the asymmetry is near 1, Vzz's sign and axis say little.", "The remaining notes are on the crystal's structure and ground state.", "Spin–orbit coupling narrows the gap in r²SCAN+rVV10 little, if at all. In our tests on such compounds of Pb, Bi or Po, that gap was typically 20 to 30% narrower than HSE06's, which may itself be too wide."]}, "run_times": {"this_property": ["r²SCAN+rVV10 single point with electric field gradients (20 atoms, 90 k-points, 800 eV cutoff): 34 s on 16 vCPUs (AMD EPYC).", "r²SCAN+rVV10 single point (20 atoms, 90 k-points): 18 s on 16 vCPUs (AMD EPYC).", "Together these used 14 vCPU-minutes."]}}